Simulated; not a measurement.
{"formula": "Mo2BC", "space_group": "Cmcm", "property": "relaxed structure and ground state", "method": {"name": "vdW-DF2", "program": "VASP 6.6.1", "in_general": "The crystal is relaxed with density functional theory in VASP, a plane-wave PAW code, using vdW-DF2, a nonlocal van der Waals functional, with spin. DFT starts from a learned potential's guess (PET-MAD or PET-OMat) where that lies near the starting structure, and from the starting structure too where the guess goes far. A few collinear magnetic orders are tried wherever a moment survives, and the relaxation keeps the starting symmetry unless such an order lowers it. All this is at 0 K, for perfectly ordered crystals, without zero-point energy, spin–orbit coupling or a Hubbard U. VASP gives the energies, forces and stresses, and our own optimiser moves the atoms and the cell, with the stress corrected for the finite cutoff."}, "values": {"volume_Å3_per_atom": 11.01, "density_g_per_cm3": 8.1, "formation_energy_eV_per_atom": -0.088, "band_gap_eV": 0.0, "magnetic_order": "none"}, "structure": {"cell": {"a": 3.165, "b": 17.861, "c": 3.116}, "sites": [["Mo", "4c", 0, 0.0718, 0.25], ["Mo", "4c", 0, 0.3154, 0.25], ["B", "4c", 0, 0.4733, 0.25], ["C", "4c", 0, 0.1911, 0.25]], "relaxed_in": "vdW-DF2", "starting_structure": "a calculated one from the Materials Project", "before_relaxation": {"space_group": "Cmcm", "cell": {"a": 3.115, "b": 17.541, "c": 3.077}, "sites": [["Mo", "4c", 0, 0.0719, 0.25], ["Mo", "4c", 0, 0.3145, 0.25], ["B", "4c", 0, 0.4721, 0.25], ["C", "4c", 0, 0.1912, 0.25]]}}, "notes_on_the_results": {"notes": ["Relaxed Mo₂BC: space group Cmcm, 8 atoms in the primitive cell, 11.01 Å³ per atom, 8.10 g/cm³", "Neighbours: Mo1 has 1 C at 2.13 Å, 6 B (4 at 2.36 and 2 at 2.37 Å) and 10 Mo (6 at 3.00, 2 at 3.12 and 2 at 3.16 Å). Mo2 has 5 C at 2.22 Å, 1 B at 2.82 Å and 12 Mo at 3.00 to 3.22 Å [MoC₅B octahedron, uneven bonds]. B has 2 B at 1.83 Å (117° apart) and 7 Mo (4 at 2.36, 2 at 2.37 and 1 at 2.82 Å). C has 6 Mo (1 at 2.13 and 5 at 2.22 Å).", "Formation energy: −0.088 eV per atom, from bcc Mo (space group Im-3m), α-rhombohedral B (space group R-3m) and graphite (space group P6_3/mmc).", "Magnetism: no moments. No lower state came from starting with parallel spins.", "Band gap (vdW-DF2): none, so it is a metal. The density of states at the Fermi level, averaged over about 0.1 eV, is 0.43 per eV per atom."]}, "run_times": {"this_calculation": ["VASP, vdW-DF2 single point, 4 runs (8 atoms): from 28 s (256 k-points, light settings) to 2.6 min (256 k-points, spin-polarised, light settings) on 16 vCPUs, summing to 4.6 min.", "The learned potential PET-OMat, finite-difference Hessian to precondition DFT's relaxation, 2 runs (8 atoms): 7 to 10 s each on 4 vCPUs (AMD EPYC).", "VASP, vdW-DF2 relaxation, 2 runs (8 atoms): 3.8 min (560 k-points, 4 steps) and 4.4 min (240 k-points, 6 steps) on 16 vCPUs (AMD EPYC).", "VASP, vdW-DF2 single point with band energies (8 atoms, 560 k-points, bands at 212 k-points): 1.8 min on 16 vCPUs (AMD EPYC).", "Together these used 3.9 vCPU-hours."]}}